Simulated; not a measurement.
{"formula": "Li3MnSc2S6", "space_group": "C2/m", "property": "relaxed structure and formation energy", "method": {"name": "r²SCAN", "program": "dft", "known_error": "On magnetic metals in our tests, it missed measured formation enthalpies by 0.08 eV per atom and volumes by 2% on average. Its competing phases and elements may have used any of our builds. Put on one zero, their energies agreed within 0.13 meV per atom in nine of ten, but about one magnetic run in fifty ended in another state."}, "notes": ["A learned potential took the relaxation's first steps, and DFT finished it. No distortion of lower symmetry was looked for, except any that an order of spins or orbitals brings, so the crystal may be unstable against one.", "The hull is built from a list of measured and predicted phases of these elements, in the same method. Most of those were relaxed by a learned potential and then loosely by DFT, which in a few left the potential's cell as it was.", "In our tests the cohesive energies of 22 transition metals missed by 0.4 eV per atom on average, and a compound carries its elements' errors in proportion.", "The states at the Fermi level are averaged over about 0.1 eV.", "A label such as Li1 counts that element's sites, in the structure's order.", "Our list of phases has no other structure of this formula, so none was compared.", "Without a U, r²SCAN can turn an insulating sulfide or selenide with moments into a metal, as r²SCAN did GaV₄S₈ in our tests, though most such metals had no gap in HSE06 either.", "r²SCAN can give a metal moments that are too large, or that the real one lacks, and can choose the wrong order."], "caution": "Some of these results are doubtful; see the notes after them.", "structure": {"cell": {"a": 6.266, "b": 10.985, "c": 6.385, "beta": 108.41}, "sites": [["Li", "2a", 0, 0, 0], ["Li", "4g", 0, 0.3326, 0], ["Mn", "2d", 0, 0.5, 0.5], ["Sc", "4h", 0, 0.1692, 0.5], ["S", "4i", 0.2621, 0, 0.727], ["S", "8j", 0.2459, 0.3369, 0.7422]], "relaxed_in": "r²SCAN", "before_relaxation": {"source": "a calculated one from the Alexandria database", "space_group": "C2/m", "cell": {"a": 6.276, "b": 10.961, "c": 6.401, "beta": 108.67}, "sites": [["Li", "2a", 0, 0, 0], ["Li", "4g", 0, 0.3341, 0], ["Mn", "2d", 0, 0.5, 0.5], ["Sc", "4h", 0, 0.1684, 0.5], ["S", "4i", 0.2614, 0, 0.7302], ["S", "8j", 0.2441, 0.338, 0.7416]]}}, "values": {"formation_energy_eV_per_atom": -1.71, "energy_above_hull_meV_per_atom": 28, "cohesive_energy_eV_per_atom": 4.52, "band_gap_eV": 0.0, "states_at_fermi_level_per_eV_per_atom": 0.09, "unenhanced_sommerfeld_coefficient_mJ_per_K2_per_mol_of_atoms": 0.21, "density_g_per_cm3": 2.85, "volume_Å3_per_atom": 17.38, "magnetic_order": "ferromagnetic", "kind_of_order_is_decided_in_this_method": false, "net_moment_μB_per_formula_unit": 4.0, "dimensions_of_bonding": 3, "is_polar": false, "nearest_neighbours_Å": {"Mn–S": 2.38, "Sc–S": 2.55, "Li–S": 2.59}, "neighbours": {"Li1": "6 S (4 at 2.61 and 2 at 2.75 Å) [LiS₆ octahedron, angles 87 to 93°]", "Li2": "6 S (2 at 2.59, 2 at 2.65 and 2 at 2.66 Å) [LiS₆ octahedron, angles 84 to 95°]", "Mn": "6 S (2 at 2.38 and 4 at 2.54 Å) [MnS₆ octahedron]", "Sc": "6 S (2 at 2.55, 2 at 2.58 and 2 at 2.60 Å) [ScS₆ octahedron, angles 85 to 93°]", "S1": "1 Mn at 2.38 Å, 2 Sc at 2.60 Å and 3 Li (2 at 2.65 and 1 at 2.75 Å)", "S2": "1 Mn at 2.54 Å, 2 Sc at 2.55 and 2.58 Å and 3 Li (1 at 2.59, 1 at 2.61 and 1 at 2.66 Å)"}, "shortest_distances_of_other_pairs_Å": {"Sc–Sc": 3.6, "Li–Li": 3.62, "Mn–Sc": 3.63, "Li–Sc": 3.66, "Li–Mn": 3.68}, "lowest_mixture_of_other_formulas": [{"formula": "LiScS2", "space_group": "R-3m", "share_of_atoms": 0.667, "formation_energy_eV_per_atom": -2.023, "structure_is_from": "the Materials Project"}, {"formula": "LiMnS2", "space_group": "Pnnm", "share_of_atoms": 0.333, "formation_energy_eV_per_atom": -1.166, "structure_is_from": "our own calculations"}], "energy_above_that_mixture_meV_per_atom": 28}, "notes_on_the_results": {"notes": ["Through its 6 S, each Li shares edges with 6 Li, 2 Mn and 4 Sc, and corners with 2 Mn and 4 Sc. Through its 6 S, Mn shares edges with 6 Li and 6 Sc, and corners with 6 Li. Through its 6 S, Sc shares edges with 6 Li, 3 Mn and 3 Sc, and corners with 6 Li.", "The formation energy is relative to bcc Li, antiferromagnetic δ-Mn (lower in r²SCAN than its usual form), hcp Sc (ferromagnetic in r²SCAN, unlike the real metal; the moments lower that metal by about 40 meV per Sc atom) and orthorhombic S₈.", "The magnetic order is undecided, since the lowest states are too close to rank with confidence.", "It has no gap, as the valence and conduction bands overlap, by at least 0.26 eV."]}, "run_times": {"relaxation_and_ground_state": ["The learned potential PET-OMat, first guess at the structure, which DFT may not use (12 atoms): 10 s on 4 vCPUs (AMD EPYC).", "r²SCAN single point (12 atoms, 60 k-points, spin-polarised): 24 s on 4 vCPUs (Intel Xeon).", "r²SCAN single point, 11 runs (spin-polarised): from 5 s (12 atoms, 192 k-points, light settings) to 32 s (12 atoms, 8×8×8 k-mesh) on 16 vCPUs, summing to 3.4 min.", "r²SCAN relaxation, 2 runs (spin-polarised): 12 s (12 atoms, 192 k-points, 7 steps) and 22 s (24 atoms, 48 k-points, 5 steps) on 16 vCPUs.", "r²SCAN single point with band energies, 4 runs (12 atoms, 8×8×8 k-mesh, spin-polarised): from 11 s (bands at 8 k-points) to 51 s (bands at 306 k-points) on 16 vCPUs, summing to 2.0 min.", "Together these used 97 vCPU-minutes."]}}